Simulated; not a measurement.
{"formula": "NaLiNpBr6", "space_group": "P-31c", "property": "refractive index and optical absorption", "method": {"name": "r²SCAN+rVV10 by independent particles, moved to HSE06's gap, without excitons, local fields, phonons or spin–orbit coupling", "program": "dft", "known_error": "We have no test on magnets, and in our tests on 54 other crystals with direct gaps over 1.2 eV, it missed the refractive index measured below the gap by 3% on average."}, "notes": ["In a magnet one shift for all transitions is crude, and those within an ion's own shell, which colour many such crystals, are missing. With Np, spin–orbit coupling could lower the edge by anything from almost nothing to about 1.2 eV, and no value from this spectrum is corrected for that. If p, d or f levels of Np form a band edge, spin–orbit coupling mixes them, which can brighten a weak or forbidden transition, though not one that parity forbids, and can shrink the spread between polarisations. r²SCAN+rVV10 misplaces the f levels of Np, so the transitions from or to them are unreliable.", "Spin–orbit coupling, which is left out, splits a partly filled f shell, and may change the gap and this spectrum markedly.", "The onsets share the error of HSE06's gap. We have no test on such magnets, and in our tests on four magnetic dioxides of actinides HSE06 missed the measured gap by 0.3 eV on average.", "The remaining notes are on the crystal's structure and ground state.", "A partly filled 5f shell has several states in r²SCAN, and a calculation can end in one that is up to 0.1 eV per atom above the lowest, with another gap and another ranking of the magnetic orders.", "The ground state's moments on neptunium are the spins alone, without the orbital moments that spin–orbit coupling brings. The real moments on neptunium, and their order, may be quite different, or they may vanish.", "r²SCAN puts the filled 5f levels of neptunium too high and the empty ones too low, so the real gap may be much wider than r²SCAN's, as it was by 1.5 to 2 eV in our tests of three dioxides.", "With spin–orbit coupling a gap in r²SCAN+rVV10 is usually too narrow, so it needn't be nearer the real one than the gap without.", "r²SCAN+rVV10 can choose the wrong magnetic order, or give one to a crystal that really has none."], "caution": "Some of these results are doubtful; see the notes after them.", "values": {"refractive_index_at_long_wavelengths": 1.87, "electronic_permittivity": 3.49, "refractive_index_at_589_nm": 1.92, "refractive_index_at_589_nm_by_polarisation": {"across c": 1.93, "along c": 1.91}, "birefringence_at_long_wavelengths": 0.017, "birefringence_at_589_nm": 0.02, "abbe_number": 20, "onset_of_direct_absorption_at_1_per_μm_eV": 3.11, "onset_above_band_gap_eV": 0.08, "onset_of_direct_absorption_at_10_per_μm_eV": 3.73, "direct_absorption_at_589_nm_per_μm": 0, "efficiency_of_an_ideal_solar_cell_0.5_μm_thick_by_direct_absorption_percent": 2.0}, "structure": {"cell": {"a": 6.931, "c": 12.917}, "sites": [["Na", "2b", 0, 0, 0], ["Li", "2c", "1/3", "2/3", 0.25], ["Np", "2d", "2/3", "1/3", 0.25], ["Br", "12i", -0.0039, 0.3487, 0.6283]], "relaxed_in": "r²SCAN+rVV10", "starting_structure": "a calculated one from the Alexandria database"}, "ground_state": {"method": "r²SCAN+rVV10", "program": "dft", "energy_above_hull_meV_per_atom": 0, "magnetic_order": "antiferromagnetic", "kind_of_order_is_decided_in_this_method": false}, "notes_on_the_results": {"notes": ["Every transition is moved up by 1.34 eV, which makes the least direct gap 3.05 eV, as in HSE06. That is also its band gap, to within 0.02 eV.", "The transition across r²SCAN+rVV10's least direct gap is forbidden or nearly so: its Kane energy 2|p|²/m is under 0.01 eV. The first transition at that point whose mean Kane energy is 1 eV or more lies 2.94 eV higher.", "Some polarisation reaches 1 per μm at 3.08 eV, but from 3.26 to 3.58 eV none does, and only at 3.59 eV do they all. By axis, it is first reached at 3.11 eV across c and 3.12 eV along c. In between, the strongest absorption falls back to 0.01 per μm, at 3.51 eV.", "Up to 10 eV, the mean ε₂, smoothed by 0.1 eV, has peaks of 1.2 at 3.8 eV, 1.5 at 4.8 eV, 4.6 at 6.0 eV and 3.3 at 7.6 eV.", "Sunlight (AM1.5G) offers 1.7 mA/cm² above the band gap of 3.04 eV, of which a film 500 nm thick on a mirror, with no reflection at its front, absorbs 0.8. With only the radiative loss of a perfect absorber with that gap, a film's efficiency would be 2.0%.", "The order of its spins splits polarisations that the given structure makes alike, so the spread of the onsets is unsure, and the birefringence may owe something to that order.", "A weaker band lies below the main absorption, and the onset at 1 per μm may be either's.", "The remaining notes are on the crystal's structure and ground state.", "The magnetic order is undecided, since the states that were compared may fill their orbitals differently.", "The ground state's band edges weren't searched for again with spin–orbit coupling, so its gap with that may be too wide."]}, "run_times": {"this_property": ["HSE06 single point with band energies, 2 runs (36 atoms, 6 k-points, bands at 8 k-points, spin-polarised): 15 to 26 min each on 32 vCPUs (Intel Xeon).", "PBEsol+U single point, 2 runs (36 atoms, 4 k-points, spin-polarised): 33 s to 2.4 min each on 4 vCPUs (Intel Xeon).", "PBEsol+U search for the lowest filling of the orbitals (36 atoms, 4 k-points, spin-polarised, light settings): 5.5 min on 4 vCPUs (Intel Xeon).", "r²SCAN+rVV10 single point with independent-particle optics, 2 runs (36 atoms, 48 k-points, spin-polarised): 20 min (1 k-point for the optics, 115 empty bands) and 2.6 h (236 empty bands, k·p interpolation between the k-points) on 16 vCPUs (Intel Xeon).", "Together these used 68 vCPU-hours."]}}